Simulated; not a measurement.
{"formula": "Ca3VN3", "space_group": "Cmcm", "property": "point defect", "of": {"defect": "N vacancy", "site": ["N", "8g", 0.1928, 0.6241, 0.25]}, "method": {"name": "HSE06 supercell at one k-point, with the atoms held where r²SCAN left them after a search in PBEsol, and corrected for its size", "program": "VASP 6.6.1, with our DFT code for the band gap and the permittivities, and pydefect 0.10.1 for the correction", "known_error": "Seven anion vacancies' levels were 0.5 eV from measured ones on average."}, "notes": ["Charges from +3 to −1 were calculated, in a supercell of 56 atoms whose images lie 9.9 Å apart. There, at one mean-value k-point, away from Γ, VASP relaxed nine defect structures with PBEsol, and then, with r²SCAN, the best at each charge that the defect held. A relaxation stops, often at its first step in the second functional, once it is predicted to gain under 4 meV more in the first or 8 meV in the second, and that gain is counted. One that runs out of steps may have up to 50 meV left. The size correction (after Kumagai and Oba) uses a static permittivity of 14 to 20 by axis. Of two sites it is on the one that is lowest at a charge of +1, by 0.50 eV in PBEsol. Its other charges were started only there, and on another site its levels may differ.", "Each charge's spin was chosen at a k-point that splits degenerate levels, and in PBEsol unless another came close there, so a higher one may be the true one."], "caution": "Some of these results are doubtful; see the notes after them.", "values": {"host_band_gap_eV": 1.88, "stable_charges": [2, 1, 0], "transition_levels": [{"charges": "+2/+1", "above_valence_band_eV": 0.17, "below_conduction_band_eV": 1.71}, {"charges": "+1/0", "above_valence_band_eV": 1.33, "below_conduction_band_eV": 0.56}]}, "structure": {"cell": {"a": 8.49, "b": 10.329, "c": 5.053}, "sites": [["Ca", "4c", 0, 0.1083, 0.25], ["Ca", "8g", 0.2138, 0.3848, 0.25], ["V", "4c", 0, 0.6973, 0.25], ["N", "4c", 0, 0.8728, 0.25], ["N", "8g", 0.1928, 0.6241, 0.25]], "relaxed_in": "r²SCAN", "starting_structure": "a measured one from the Crystallography Open Database"}, "ground_state": {"method": "r²SCAN", "program": "our DFT code", "energy_above_hull_meV_per_atom": 0, "magnetic_order": "none"}, "notes_on_the_results": {"notes": ["VASP then ran HSE06 on five of the defect's structures and on the perfect cell, with the atoms held. Those are the states that were stable in r²SCAN or might become so, and the hybrid hasn't tested any other charge. The valence-band top is the perfect cell's highest level, moved by r²SCAN's step from its k-point to the true top, and the gap of 1.9 eV is HSE06's by our DFT code.", "As the Fermi level rises through the gap, the defect's charge goes from +2 to +1, then 0. (+2/+1) lies 0.17 eV above the valence-band top and 1.71 eV below the conduction-band bottom. (+1/0) lies 1.33 eV above the valence-band top and 0.56 eV below the conduction-band bottom. No negative state was found to be stable in the gap.", "Counting from the valence-band top, the study from r²SCAN's energies, in the same gap, has (+2/+1) at 0.31 eV; (+1/0) at 1.20 eV.", "At a charge of +1, with two unpaired electrons and 79% of the atoms' spin on one V, its nearest V (at first 1.80 Å away) moves about 0.1 Å outwards. At a charge of 0, with one unpaired electron and 74% of the atoms' spin on one V, its nearest V (at first 1.80 Å away) moves about 0.1 Å outwards. At a charge of +2, with one unpaired electron and 76% of the atoms' spin on one V, its nearest V (at first 1.80 Å away) moves about 0.1 Å outwards.", "At a charge of +2, HSE06 leaves a force of 0.8 eV/Å, net of any in the perfect cell, on an atom, so that state might gain up to some tenths of an eV by relaxing.", "That near the valence-band top, and at so high a charge, (+2/+1) may not lie in the gap at all, given the error of the correction for the cell's size.", "The remaining notes are on the crystal's structure and ground state.", "At its size, the gap in r²SCAN is typically 20 to 40% too narrow, by our tests, and can be under half the real one."]}, "run_times": {"this_property": ["Our DFT code, r²SCAN single point (14 atoms, 48 k-points): 7 s on 4 vCPUs (AMD EPYC).", "Our DFT code, HSE06 single point with band energies (14 atoms, 64 k-points, bands at 2 k-points): 77 s on 16 vCPUs (AMD EPYC).", "Our DFT code, r²SCAN single point with band energies (14 atoms, 90 k-points, bands at 4 k-points): 14 s on 4 vCPUs (AMD EPYC).", "Our DFT code, r²SCAN DFPT Γ-point phonons, permittivity and Born charges with their ground state (14 atoms, 90 k-points, 432-point k-mesh for the density and further k-points of its own for the field's response): 1.8 min on 16 vCPUs (AMD EPYC).", "pydefect, finite-size charge corrections, 15 runs: 2 to 3 s each on 4 vCPUs, summing to 34 s.", "Its runs, timed or not, include those on the perfect crystal, and the semilocal search for the defect's structures."]}}